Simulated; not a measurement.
{"compound": "Ti2(dmap)2(OiPr)6", "formula": "C28H66N2O8Ti2", "g_per_mol": 654.6, "ligands_with_charges_guessed_from_their_bond_lengths": {"dmap": "CN(C)CC(C)[O-], bound by 1 N and 1 O to 2 metal atoms in the start", "OiPr": "CC(C)[O-], bound 5 by 1 O, 1 by 1 O to 2 metal atoms in the start"}, "crystal": "This packing is hypothetical. The start is the measured structure of Zr2(dmap)2(OiPr)6 (at 203 K, Fleeting et al., 1999, doi:10.1039/a901666j; COD 7027342), with its Zr replaced by Ti. A real crystal of the compound, if there is one, may pack or join in another way, which would probably make it less volatile. Some of its sites were disordered, and only one of each was kept. As it's used here, it's in P-1 and is made of molecules, with 2 C28H66N2O8Ti2 in a primitive cell.", "method": "Plane-wave PAW DFT in VASP 6.6.1, at 520 eV, without spin–orbit coupling. rev-vdW-DF2 relaxed the crystal, with its cell and in its starting symmetry unless a mode at Γ proved clearly unstable, and the free molecule. r²SCAN-D4, r²SCAN+rVV10 and, in all but the dearest crystals, PBE0-D4 are single points on those structures. The compound is taken to stay this crystal and to evaporate whole: melting, other crystal forms, the loss of a ligand and decomposition weren't calculated, so a value doesn't show that it can be sublimed. Each molecule is in a cube that keeps it over 9 Å from its images, with a dipole correction. The crystal's k-mesh is 2×2×1 for its energies, in a primitive cell of 10.0×12.0×17.2 Å, and repeats over at least 10.5 Å for its relaxation. PBE0's exact exchange is cut off at 7 Å in both phases. No other size of molecule was tried in the vapour. Its vibrations weren't calculated, so it has no vapour pressure, and the crystal's stability is untested.", "known_errors": ["In a check against measurements, rev-vdW-DF2 met our marks for enthalpies and temperatures, but missed our mark for changes between like compounds. They're mostly halides, carbonyls, cyclopentadienyls and β-diketonates, with no amide or alkoxide. Some vibrations, single points and gases' shapes were redone after its first scores.", "On 69 measured crystals the enthalpy's mean error was 13% in rev-vdW-DF2, 13% in r²SCAN-D4, 19% in r²SCAN+rVV10 and 11% in PBE0-D4, with biases of +8%, +3%, +17% and +3%. Part of that is the measurements', as two of one compound differ by 13% on average, in the 39 that have several. In rev-vdW-DF2 the change between 92 like pairs was off by 14 kJ/mol (81% of its mean size), with the right sign in 40 of the 53 changes of 10 kJ/mol or more.", "On 29, the kelvins at which a measured pressure is reached were off by 8%, 12%, 8% and 12%, in that order of methods, and the pressures by a mean 1.0, 1.6, 1.0 and 1.7 powers of ten. For the 16 metal-organics, hypothetical packings included, log10 of the calculated pressure over the measured one averaged +1.2, +1.9, +0.1 and +2.4, and 9 M(acac)3's entropies of sublimation were 12 to 20% too high, which r²SCAN+rVV10's high enthalpies offset.", "Hypothetical packings were off by 24% in 25 enthalpies and 15% in 6 temperatures, in rev-vdW-DF2. The worst temperature, ZrBr4's, was off by -44%.", "A second DFT program, our DFT code, repeated 44 early crystals' static energies on the same structures. It differed by a mean 1.5% in r²SCAN+rVV10, but was always lower in rev-vdW-DF2: by 4 to 7% for compounds with carbon, and by up to 18% for halides.", "In small crystals, 680 eV (six tested) or finer grids (five) moved the static energies by 0.6% at most. Another 3 Å on the least vacuum and the mesh's least repeat (eleven) moved them by up to 0.3%, or 2% in SbI3. A larger cell for the vibrations moved six crystals' entropies by up to 1.6%, and their lowest optical modes by up to 7%, but in 39 whose first cell had forces of over 0.04 eV/Å it moved the entropy by up to 6%, and in 17 of those a low mode by 10 to 58%. ", "For a random 30 early molecules of over 35 atoms, a longer search of the gas's shapes, from another seed, gained at most 0.6 kJ/mol (0.3% of the static energy). "], "spin": {"net_unpaired_electrons": "0", "about": "No other spin was near it in its starting shape. The monomer's spin was chosen separately."}, "sublimation": [{"change": "Ti2(dmap)2(OiPr)6, crystal → Ti2(dmap)2(OiPr)6, gas", "static_energy_kJ_per_mol": {"rev-vdW-DF2": 144.5, "r²SCAN-D4": 119.8, "r²SCAN+rVV10": 152.7, "PBE0-D4": 106.5, "range": "46.2 kJ/mol, 35% of their mean size"}, "enthalpy_at_298_K_kJ_per_mol_guessed_as_2RT_less": {"rev-vdW-DF2": 139.5, "r²SCAN-D4": 114.9, "r²SCAN+rVV10": 147.8, "PBE0-D4": 101.5, "range": "46.3 kJ/mol, 37% of their mean size"}}, {"change": "1/2 Ti2(dmap)2(OiPr)6, crystal → TiC14H33NO4 (the monomer), gas", "static_energy_kJ_per_mol": {"rev-vdW-DF2": 94.5, "r²SCAN-D4": 82.4, "r²SCAN+rVV10": 106.9, "PBE0-D4": 64.0, "range": "42.9 kJ/mol, 49% of their mean size"}, "enthalpy_at_298_K_kJ_per_mol_guessed_as_2RT_less": {"rev-vdW-DF2": 89.5, "r²SCAN-D4": 77.4, "r²SCAN+rVV10": 101.9, "PBE0-D4": 59.1, "range": "42.8 kJ/mol, 52% of their mean size"}}], "parts_of_the_first_static_energy_kJ_per_mol": {"parting_the_rigid_molecules_in_rev-vdW-DF2": 168.8, "their_relaxing_in_the_gas_in_rev-vdW-DF2": -24.3, "the_D4_term_of_r²SCAN-D4": 108.5, "the_D4_term_of_PBE0-D4": 169.2}, "in_rev-vdW-DF2": {"mean_bonds_Å": {"relaxed_crystal": {"Ti–O": 1.98, "Ti–N": 2.697, "Ti to Ti (bridged, and perhaps no bond)": 3.036}, "gas": {"Ti–O": 1.98, "Ti–N": 3.131, "Ti to Ti (bridged, and perhaps no bond)": 2.987}}, "crystal": {"density_g_per_cm3": 1.227, "short_contacts_between_molecules_Å": {"H···H": 2.07, "C···H": 2.78, "C···C": 3.57}, "space_group": "P-1", "hall_symbol": "-P 1", "cell_Å_and_degrees": [9.971, 12.035, 16.969, 99.435, 104.045, 111.04], "fractional_sites": "Ti 0.9739 0.0760 0.2546; Ti 0.0316 0.3319 0.2309; O 0.1450 0.0528 0.3013; O 0.8672 0.9379 0.1637; O 0.8667 0.0273 0.3251; O 0.9312 0.4215 0.2695; O 0.1779 0.4443 0.2007; O 0.0754 0.1860 0.1778; O 0.8416 0.1714 0.2078; O 0.0795 0.2660 0.3295; N 0.8652 0.3016 0.0921; N 0.2617 0.5212 0.3887; C 0.1276 0.8952 0.3758; C 0.3687 0.0900 0.4152; C 0.6560 0.7751 0.0513; C 0.8818 0.7411 0.1302; C 0.6970 0.8182 0.3104; C 0.6596 0.0020 0.3795; C 0.7950 0.3435 0.3645; C 0.7798 0.5236 0.3089; C 0.2608 0.6521 0.1857; C 0.3985 0.5188 0.1542; C 0.3536 0.2594 0.2288; C 0.1861 0.0640 0.1111; C 0.5746 0.0385 0.1408; C 0.1225 0.2423 0.4727; C 0.2276 0.9938 0.3433; C 0.8278 0.8337 0.0970; C 0.7752 0.9529 0.3639; C 0.7974 0.4019 0.2912; C 0.2453 0.5201 0.1533; C 0.2056 0.1932 0.1542; C 0.7238 0.1142 0.1285; C 0.1837 0.3139 0.4134; C 0.8575 0.4174 0.0785; C 0.9113 0.2443 0.0258; C 0.2371 0.6342 0.4022; C 0.4190 0.5502 0.3942; C 0.7127 0.2161 0.0885; C 0.2154 0.4498 0.4462; H 0.0302 0.8234 0.3232; H 0.0838 0.9377 0.4203; H 0.1937 0.8507 0.4091; H 0.3349 0.1375 0.4629; H 0.4412 0.1600 0.3913; H 0.4369 0.0452 0.4462; H 0.6207 0.8406 0.0233; H 0.5952 0.7501 0.0965; H 0.6219 0.6908 0.0002; H 0.0055 0.7851 0.1632; H 0.8554 0.6609 0.0776; H 0.8244 0.7072 0.1749; H 0.7811 0.7834 0.3001; H 0.6217 0.8103 0.2483; H 0.6283 0.7595 0.3421; H 0.7170 0.0977 0.4208; H 0.5873 0.9435 0.4099; H 0.5863 0.0015 0.3191; H 0.6827 0.3172 0.3733; H 0.8812 0.4096 0.4240; H 0.8170 0.2603 0.3512; H 0.7772 0.5614 0.2539; H 0.8753 0.5932 0.3637; H 0.6732 0.5091 0.3228; H 0.2996 0.7087 0.1439; H 0.3452 0.6969 0.2495; H 0.1513 0.6514 0.1885; H 0.3861 0.4240 0.1294; H 0.4809 0.5572 0.2187; H 0.4456 0.5754 0.1144; H 0.3676 0.3527 0.2589; H 0.4518 0.2685 0.2071; H 0.3520 0.2059 0.2756; H 0.1846 0.0077 0.1563; H 0.2803 0.0704 0.0863; H 0.0787 0.0166 0.0580; H 0.5846 0.9627 0.1666; H 0.4799 0.9984 0.0803; H 0.5475 0.0976 0.1855; H 0.0983 0.1441 0.4507; H 0.0160 0.2484 0.4759; H 0.2068 0.2818 0.5368; H 0.2662 0.9473 0.2967; H 0.8853 0.8640 0.0510; H 0.8502 0.9581 0.4263; H 0.6983 0.3352 0.2361; H 0.1702 0.4829 0.0861; H 0.2114 0.2476 0.1071; H 0.7533 0.0516 0.0873; H 0.2905 0.3055 0.4116; H 0.8378 0.4649 0.1327; H 0.7641 0.3974 0.0196; H 0.9648 0.4788 0.0730; H 0.9164 0.1583 0.0365; H 0.0250 0.3073 0.0287; H 0.8300 0.2242 0.9622; H 0.2677 0.6831 0.3554; H 0.3069 0.6983 0.4666; H 0.1162 0.6102 0.3931; H 0.4432 0.5900 0.3426; H 0.4397 0.4659 0.3879; H 0.5000 0.6180 0.4556; H 0.6354 0.1772 0.0221; H 0.6663 0.2700 0.1236; H 0.1093 0.4535 0.4518; H 0.3013 0.4896 0.5109"}, "gas": {"Ti2(dmap)2(OiPr)6": {"search": "The learned potential OrbMol-v2 relaxed 48 shaken starts, with any groups turned, and no other isomer tried. DFT relaxed the shape that it has in the crystal's start, and the potential's lowest. The second ended lower, by 12.1 kJ/mol.", "ligand_atoms_at_bonding_distance": "Ti has 6 O; Ti has 1 N and 5 O", "dipole_D": 2.79, "structure_Å": "Ti 1.504 -0.324 -0.402; Ti -1.339 0.522 -0.048; O 2.622 -0.299 1.061; O 2.519 0.473 -1.701; O 1.818 -2.078 -0.831; O -2.835 -0.481 -0.520; O -2.148 1.710 1.050; O 0.495 1.477 0.045; O -0.267 -0.229 -1.617; O -0.319 -0.856 0.868; N -1.885 1.962 -1.857; N -1.832 -0.363 3.704; C 3.535 -1.144 3.130; C 5.011 -0.605 1.155; C 3.690 1.867 -3.257; C 4.396 -0.529 -2.838; C 0.417 -3.726 -1.893; C 2.870 -4.150 -1.416; C -3.023 -2.882 -0.379; C -4.482 -1.525 -1.933; C -4.407 2.284 1.651; C -2.419 3.204 2.925; C 0.925 2.045 2.402; C 2.212 3.117 0.504; C 0.069 -0.514 -4.007; C 0.361 -2.910 1.963; C 3.645 -1.119 1.606; C 3.799 0.740 -2.230; C 1.813 -3.114 -1.791; C -3.108 -1.649 -1.276; C -2.954 2.749 1.569; C 0.878 2.522 0.950; C -0.225 0.454 -2.869; C -0.186 -1.494 2.142; C -3.315 2.320 -1.884; C -1.079 3.199 -1.844; C -3.223 -0.415 4.130; C -0.960 -0.242 4.864; C -1.568 1.143 -3.048; C -1.518 -1.544 2.903; H 2.554 -1.526 3.448; H 3.663 -0.128 3.537; H 4.314 -1.792 3.561; H 5.156 0.433 1.496; H 5.091 -0.628 0.059; H 5.818 -1.228 1.576; H 3.248 2.763 -2.797; H 3.049 1.551 -4.096; H 4.682 2.132 -3.656; H 3.781 -0.864 -3.689; H 4.422 -1.338 -2.093; H 5.421 -0.347 -3.197; H -0.325 -2.938 -2.083; H 0.154 -4.230 -0.950; H 0.376 -4.465 -2.709; H 3.863 -3.682 -1.341; H 2.917 -4.950 -2.172; H 2.626 -4.603 -0.442; H -3.202 -3.799 -0.963; H -3.778 -2.822 0.422; H -2.025 -2.946 0.075; H -5.258 -1.395 -1.161; H -4.717 -2.429 -2.517; H -4.524 -0.660 -2.612; H -5.063 3.122 1.935; H -4.507 1.491 2.405; H -4.745 1.879 0.686; H -1.413 3.636 2.828; H -2.360 2.342 3.605; H -3.086 3.965 3.359; H -0.030 1.579 2.685; H 1.108 2.901 3.075; H 1.735 1.314 2.531; H 3.008 2.361 0.580; H 2.480 3.977 1.139; H 2.158 3.459 -0.542; H 1.045 -0.992 -3.845; H 0.101 0.018 -4.972; H -0.703 -1.299 -4.062; H 0.611 -3.341 2.946; H 1.256 -2.904 1.329; H -0.392 -3.560 1.487; H 3.503 -2.148 1.211; H 4.453 1.082 -1.399; H 2.083 -2.676 -2.776; H -2.332 -1.742 -2.065; H -2.894 3.612 0.870; H 0.098 3.308 0.872; H 0.584 1.209 -2.839; H 0.548 -0.904 2.723; H -3.572 2.819 -2.840; H -3.540 3.009 -1.062; H -3.918 1.411 -1.764; H -1.323 3.778 -0.943; H -1.303 3.815 -2.739; H -0.012 2.951 -1.815; H -3.482 0.493 4.696; H -3.432 -1.296 4.784; H -3.879 -0.481 3.249; H -1.221 0.667 5.429; H 0.091 -0.157 4.557; H -1.053 -1.117 5.552; H -1.581 1.772 -3.963; H -2.355 0.378 -3.144; H -2.321 -1.679 2.160; H -1.520 -2.454 3.554"}, "TiC14H33NO4 (the monomer)": {"search": "The learned potential OrbMol-v2 relaxed 40 shaken starts, with its groups turned and its ligands swung about the metal. DFT relaxed the shape that it has in the crystal's start, and the potential's lowest. They ended within 0.3 kJ/mol.", "net_unpaired_electrons": 0, "ligand_atoms_at_bonding_distance": "Ti has 1 N and 4 O", "dipole_D": 1.35, "structure_Å": "Ti -0.051 0.123 -0.102; O 0.990 -0.710 1.166; O 0.902 1.050 -1.398; O -0.726 1.515 0.845; O -1.690 -0.739 -0.453; N 0.499 -1.729 -1.484; C 0.530 -1.430 3.413; C 2.806 -0.546 2.731; C 2.692 2.481 -0.632; C 1.563 2.820 -2.875; C -2.777 2.597 0.199; C -2.575 1.309 2.375; C -2.768 -2.845 0.055; C 1.296 -0.448 2.533; C 1.389 2.388 -1.422; C -1.864 2.197 1.356; C -1.853 -2.076 -0.890; C 1.885 -2.190 -1.325; C 0.241 -1.406 -2.898; C -0.463 -2.722 -0.974; H 0.727 -1.239 4.480; H 0.836 -2.463 3.181; H -0.553 -1.340 3.236; H 3.328 0.157 2.065; H 3.153 -1.566 2.499; H 3.080 -0.313 3.771; H 3.086 3.510 -0.639; H 3.449 1.812 -1.072; H 2.529 2.179 0.415; H 0.613 2.720 -3.420; H 2.317 2.186 -3.371; H 1.894 3.868 -2.936; H -3.645 3.165 0.568; H -3.136 1.694 -0.320; H -2.231 3.223 -0.522; H -1.890 1.037 3.192; H -2.923 0.387 1.884; H -3.442 1.833 2.808; H -3.758 -2.369 0.094; H -2.342 -2.848 1.071; H -2.895 -3.888 -0.279; H 0.965 0.584 2.772; H 0.634 3.043 -0.937; H -1.496 3.111 1.863; H -2.319 -2.064 -1.898; H 2.564 -1.384 -1.639; H 2.081 -3.089 -1.943; H 2.072 -2.416 -0.268; H 0.970 -0.655 -3.226; H -0.763 -0.979 -3.013; H 0.326 -2.314 -3.528; H -0.134 -3.001 0.040; H -0.477 -3.636 -1.606"}}}, "notes_on_the_results": {"doubts": ["In the gas Ti–N is over 6% from the crystal's length, so the molecule's own bonding changes as it leaves."]}, "run_times": ["r²SCAN single point on a molecule, to choose its spin, in VASP, 6 runs (106 atoms): 124 to 1,723 s each on 32 vCPUs (AMD EPYC, Intel Xeon).", "rev-vdW-DF2 relaxation of a molecule in VASP, 2 runs (106 atoms): 4,324 to 6,489 s each on 32 vCPUs (Intel Xeon).", "rev-vdW-DF2 relaxation of a crystal and its cell in VASP (212 atoms): 3,110 s on 32 vCPUs (Intel Xeon).", "single points on a crystal, up to r²SCAN+rVV10, in VASP (212 atoms): 827 s on 32 vCPUs (Intel Xeon).", "single points on a crystal, up to PBE0, in VASP (212 atoms): 5,937 s on 32 vCPUs (Intel Xeon).", "rev-vdW-DF2 single point on a molecule in its crystal's shape, in VASP (106 atoms): 327 s on 32 vCPUs (Intel Xeon).", "a search of a molecule's shapes, with the learned potential OrbMol-v2, 3 runs (53 to 106 atoms): 277 to 615 s each on 8 vCPUs (AMD EPYC, Intel Xeon).", "single points on a molecule, up to r²SCAN+rVV10, in VASP (106 atoms): 815 s on 32 vCPUs (Intel Xeon).", "single points on a molecule, up to PBE0, in VASP (106 atoms): 3,718 s on 32 vCPUs (AMD EPYC).", "r²SCAN single point on a molecule, to choose its spin, in VASP, 2 runs (53 atoms): 110 to 198 s each on 16 vCPUs (AMD EPYC).", "rev-vdW-DF2 relaxation of a molecule in VASP, 2 runs (53 atoms): 927 to 3,016 s each on 16 vCPUs (AMD EPYC, Intel Xeon).", "single points on a molecule, up to r²SCAN+rVV10, in VASP (53 atoms): 631 s on 16 vCPUs (Intel Xeon).", "single points on a molecule, up to PBE0, in VASP (53 atoms): 609 s on 16 vCPUs (AMD EPYC)."]}